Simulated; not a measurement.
{"film": "Ni", "face": "Ni(111)", "precursor": "Ni(dmap)2", "co_reactants": ["Si2H6"], "abbreviations": {"Hdmap": "1-dimethylamino-2-propanol, C5H13NO", "dmap": "1-dimethylamino-2-propoxide, C5H12NO"}, "about": "A calculated cycle of thermal atomic layer deposition (ALD), in growth on one face of the film itself, so it says nothing of nucleation on another material. Its values are calculated, and use a measurement only where they say so. The precursor and the process may never have been tried, and volatility wasn't calculated. * marks an adsorbed species, (g) a gas and (s) a solid. Formulas show which atoms are joined, and no multiple bonds.", "caveat": "In rev-vdW-DF2's tests of this slab with Cl, CO and an adatom, a finer k-mesh than the energies' moved an energy of adsorption by up to 0.01 eV (0.8%), a wider cell (where the site was the same) by 0.007 eV (0.4%), and more held layers by 0.01 eV (0.6%), where the percentages are of those energies' mean size. r²SCAN+rVV10 makes the clean slab a stronger magnet than rev-vdW-DF2 does (0.81 μB an atom against 0.65), and can stand apart on it: counted from CH₄ and H₂, it puts a C atom 0.48 eV higher, against at most 0.13 on the pure metals without spin.", "series": ["Thermal ALD on Ni(111) with Si2H6, in which the metal's precursor changes", "Thermal ALD on Ni(111) from Ni(dmap)2, in which the co-reactant changes", "Thermal ALD from Ni(dmap)2 and Si2H6, in which the film or its face changes"], "conditions": "Ni(dmap)2 at 10 Pa for 2 s, then Si2H6 at 100 Pa for 10 s, each followed by 5 s in vacuum.", "method": {"slab": "The slab was cut from the crystal at rev-vdW-DF2's lattice (a = 3.497 Å), and is 6.1 Å thick, with its lowest 50% of atoms held. It's a magnet in rev-vdW-DF2, with up to 0.7 μB on an atom, and the learned potentials that proposed its structures take no spin.", "dft": "Plane-wave PAW DFT in our DFT code. Each adsorbed fragment and each step was calculated alone on a slab about 11 to 14 Å wide. Learned potentials proposed poses and paths, and rev-vdW-DF2 gave the structures and the adsorbates' harmonic vibrations. r²SCAN+rVV10, optB88-vdW and RPBE are single points on those. optB88-vdW is close kin to rev-vdW-DF2, so their agreement shows little. RPBE has no dispersion, and can leave a molecule unbound on those structures, which acts as a false barrier to its landing, so its kinetics means little for bulky precursors.", "network": "The steps were listed by rule: the loss of each ligand, the scissions of small fragments, chosen transfers of H and of ligands, and the ways to volatile products. A step outside that list may be faster. A metal complex or silane that any of our cycles doses is taken only in the pose in which it lands, even where a step makes it on the face. Some have a form that is lower by 0.2 to about 2 eV, so such a step can be far too slow. A larger ligand breaks down only by the one or two routes that a rough search with the learned potential PET-MAD found easiest, and takes H in one order. That choice matters: for one Ru precursor, adding other cycles' carbon fragments cut the growth 7 to 600 times, and the precursor's own deposition thousands of times.", "rates": "Harmonic transition-state theory, on the adsorbates' own modes less a saddle's lowest, with those under 50 cm⁻¹ raised to that, and ideal gases with their full entropy. There's no tunnelling, and equivalent paths count once. Diffusion and a molecule's landing in its adsorbed state are assumed to have no barrier. An atom joins or leaves a solid, with no barrier, as a bare adatom. On a flat face a lone one usually lies well above the solid, so the last ligand may leave more easily at a real step or island. A metal atom can also do so with one of the face's O, as at a kink, and in a further run with one halogen. Either can give etching, which may or may not be real. Where DFT's layers of a compound film's own elements, or of Al or Zn, gather into islands, atoms also pass straight between those and the solids, which can speed etching as well as growth, though a step's values are a lone adatom's. Other atoms first have to leave theirs.", "simulation": "Our own mean-field rate equations, with 15 sites a nm² and nothing fitted to measurements, ran from the clean face for up to 100 cycles. Residues can go on building up for thousands, so even a growth that isn't marked as still changing may later fall, or stop. By-products never return, one with a metal, Si or B but no C or H leaves no faster than its vapour pressure in that functional allows (where it isn't also a reactant, and the calculated solids and 100 Pa of O2 can make it up; RPBE's is often many powers of ten above the others', and can give false etching), and the face keeps its structure. In a cycle, residues stay on top and block the face, and a solid that their chemical potentials favour is only noted. The precursor was also run by itself, on the steps that all its cycles on this face share, and once more with its metal's carbides, nitrides, oxides and phosphides free to grow and one atomic layer of the film within reach. Any carbon of its own can also become graphite, with no barrier, in a third such run, and in no other. In those three its own O, and its N except on a nitride, are crowded as its other fragments are. No other solid has a surface of its own, so the model can miss the growth of an oxide that ends a real window. The cycles ended sooner only where they repeated exactly, or were very slow to integrate. Any others are marked as still changing if their deposit varied by over 5% plus 0.005 atoms a nm² in the last 30, unless they swing. A swing's mean can depend on the time steps. Si or B that nothing takes up stays adsorbed, so its dose limits itself by assumption. Bare foreign adatoms that are under 1e-20 a site name no solid, unless the face also holds islands of them, or bare carbon chains.", "crowding": "A fragment's binding weakens as in DFT's layers of it, or of one with the same two or more atoms other than H, and steeply beyond the densest, which a small cell can make too sharp for a large ligand. Any other, and NH3, is raised by the layer's spreading pressure times its van der Waals footprint, and if it's volatile by at most its binding. Any attraction in DFT's layers is left out, unless single atoms gather into islands. A gas with a calculated vapour pressure counts as volatile above 1e-4 Pa, a sharp switch that can itself start or stop the growth. Only this cycle's own layers lend their curves, so another cycle on this face may crowd the same fragment differently. A molecule that may lie on top of the layer takes almost no room, so one that evaporates slowly can pile up past a layer. A metal complex's saddle is raised as its reactants are, and any other by the mean of its two sides. There are no hydrogen bonds between unlike species, so NH3 and H2O are hindered too much. In 5678 of our rev-vdW-DF2 calculations of a fragment or a saddle in a layer of another, made after this rule was chosen, the mean rise was 0.52 eV, and 0.80 eV by this rule, whose mean error was 0.50 eV (77% of the rises' mean size). 40% of those layers were of O, CO, Cl or F, and 75% on pure metals. A full layer can jam, since a step's products need their whole size in it, which can give a false lack of growth. Growth can be very sensitive to those sizes: making one residue 7% smaller cut one cycle's a hundredfold, and giving fragments that differ only in H their own sizes, in place of one, moved some onsets by over 200 K, in several functionals alike. The model also assumes that H crowds only H, that bare metal atoms crowd only each other, that a co-reactant's own O, N, halogen, Si, B, Al or Zn species crowd only each other (but for O beside a halide or oxide precursor), and that all the rest crowd each other. In DFT's layers those groups do crowd each other. The assumption stands in for a real layer's defects and for reactions on top of it, so the groups' amounts can add up to more than a real face holds. One further run has a single group. Where a layer was calculated in two cells, and its lone fragment binds more strongly in the wider one than in the narrower, that gain is left out, as is any smaller repulsion."}, "checks_against_measurements": ["This model missed our pass mark against published processes (70% of each outcome right, and temperatures within 50 K, better than guessing their median and 75% in order). So did an earlier version, whose cases guided its changes. It ran at its own doses, on flat faces, and is fitted to no case, but wasn't built blind to any. Growth counted, self-limited or not, at any temperature that the paper tried, unless one foreign solid stayed favoured. The figures are rev-vdW-DF2's. Its new cases are too few for a pass. Of 6 processes that grew the metal, it grew it in 3, but all of those are just old cases with one more dose. In 6 that grew an oxide or a nitride, it grew no metal, but nothing else either. For 7 precursors, its temperatures of decomposition were a mean 219 K from the published ones (42% of the absolute temperature; +162 K with its sign), or 120 K (23%; +40 K) if their carbon can become graphite, against 85 K for guessing their median. Many of the published ones are only upper bounds, and one is disputed. On the old cases, which are no test of the changes, it grew the metal in 19 of the 24 that did (RPBE in 4, and rev-vdW-DF2 in 2 if every adsorbate crowds every other), and wrongly in 3 of the 11 that didn't. It was off by 78 K (16%; +58 K) in 18 lowest reported temperatures of growth, against 47 K for guessing, and by 267 K (50%; +255 K) in 8 of decomposition, or 126 K (24%; +37 K) with graphite, against 86 K. Temperatures outside 50 to 650 °C count as those ends, and without graphite 9 of the 15 precursors didn't decompose below 650 °C. Most of the processes that grew the metal burn the ligands of Ru, Rh or Ir, and none confirms the model's growth from a chloride, or of a silicide or an aluminide.", "The model also missed our pass mark on published processes for Co, Cu, Ni, Pt, W and four nitrides, with no silicide or aluminide among them. They were listed beforehand, but the model was then changed after runs on closely related cycles, and a few weren't calculated. In rev-vdW-DF2 it grew the metal in 13 of 15 that did (7 if every adsorbate crowds every other, and 4 in RPBE), though two of those were only a Cu precursor's own decomposition. The count stayed at 13 until more of nitrogen's steps were added, which made it 14, but that came after these results had been seen, so the gain is no test. It grew the metal in just 2 of 12 more that had been set aside as poorer tests. It grew a conducting nitride in 2 of 10 that did, and only from 450 °C. Of 28 that gave an oxide, another nitride or nothing, it wrongly grew the conductor in 11 (4 with that crowding), and nothing in 14. With O₂ or O₃ as the only co-reactant, all 12 processes of Co, Cu, Ni and W really gave oxides, but it gave the metal in 7. It was off by a mean 122 K (23% of the absolute temperature; +89 K with its sign) in 11 lowest reported temperatures of growth, most of all on the nitrides, against 79 K for guessing their median. In 11 temperatures of decomposition, many only bounds and none on Cu or Ni, it was off by 264 K (51%; +264 K), or 135 K (26%; +84 K) with graphite, against 66 K. Those figures count as 650 °C the 2 that didn't grow below that, and the 7 that didn't decompose (1 with graphite).", "Against the tabulated enthalpies of 26 whole reactions of 12 precursors (halides, carbonyls and RuO₄), for each molecule of precursor, the mean absolute error was 1.57 eV (47% of the mean size) in rev-vdW-DF2, 1.59 (47%) in r²SCAN+rVV10, 1.94 (57%) in optB88-vdW and 1.76 (52%) in RPBE. Every one was too far uphill in every method, so the methods' spread doesn't show this error. VASP repeated three of them in all but RPBE, and was a further 0.05 to 0.36 eV uphill (2% to 13% of the error). In rev-vdW-DF2, 93 differences between them of over 0.3 eV (5.1 on average) were 15% off, and 95% had the right sign. So rev-vdW-DF2 missed our pass mark (0.5 eV and 15%). For 3 that burn two precursors' ligands, the mean absolute error was 5.53 eV (8.9% of the mean size) in rev-vdW-DF2, 4.46 (7.1%) in r²SCAN+rVV10, 5.67 (9.1%) in optB88-vdW and 4.88 (7.8%) in RPBE. So rev-vdW-DF2 missed our pass mark (the same).", "Against 15 barriers of small molecules on Ru, Rh, Ir and NiAl, derived from measurements (three are those of functionals that match molecular beams, one of them RPBE), the mean absolute error was 0.41 eV (46% of the mean size) in rev-vdW-DF2, 0.50 (55%) in r²SCAN+rVV10, 0.35 (39%) in optB88-vdW and 0.16 (18%) in RPBE. On average rev-vdW-DF2 put the 7 from the gas 0.56 eV (77%) too low, the 5 splittings on the surface 0.29 eV (31%) too low and the 3 recombinations 0.28 eV (22%) too high. In rev-vdW-DF2, 29 differences between them of over 0.2 eV (0.87 on average) were 58% off, and 86% had the right sign. So rev-vdW-DF2 missed our pass mark (0.2 eV and 25%, with differences under 50% off and 85% right in sign). RPBE met it. Trends between faces are barely tested. No measured case had a halogen, a precursor or a large ligand, or was on Mo or a silicide.", "Against 9 binding energies of H, O and small molecules on Ru, Rh and Ir, derived from measurements, the mean absolute error was 0.33 eV (29% of the mean size) in rev-vdW-DF2, 0.49 (43%) in r²SCAN+rVV10, 0.33 (29%) in optB88-vdW and 0.29 (25%) in RPBE. In rev-vdW-DF2, all of them were too strong. RPBE's error is mostly that of NH₃ and two alkanes, which it binds too weakly or not at all. In rev-vdW-DF2, 7 differences between them of over 0.2 eV (0.61 on average) were 25% off, and 100% had the right sign. So rev-vdW-DF2 missed our pass mark (0.2 eV and 25%, with differences under 50% off and 85% right in sign). Trends between faces are barely tested. No measured case had a halogen, a precursor or a large ligand, or was on Mo or a compound."], "this_network": {"fragments": 90, "steps": {"with a saddle": 133, "with no saddle on their lowest proposed path": 2, "with an estimated top": 4, "dropped, since a fragment of theirs falls apart by itself": 3}, "layers": 20}, "how_steps_are_given": "Each functional's list is the reaction energy and the barrier (electronic, in eV), and log10 of the rate constant per second at 200, 300 and 400 °C. All are for the bare face, and count from reactants that lie apart, so crowding changes them. A rate is the constant times each reactant's coverage, and a landing's is for one site at its dose's pressure. The bonds and the prefactor are rev-vdW-DF2's, and the prefactor goes with the electronic barrier at 300 °C. The lists of fastest steps rank only scissions, chosen transfers and desorption, and not additions or most other reverse steps, which may be faster.", "cycle": {"simulation": "rev-vdW-DF2's at 400 °C", "outcome": "no growth of Ni, with solid SiC favoured; the precursor by itself deposits more if its residues can form Ni3C (which is unstable to its elements at 300 °C, and so stands for an impure film)", "route": "A closed route for one unit of film, which doesn't run at any useful rate. It's pieced together from the commonest steps in any of that simulation's cycles, with a preference for taking up a co-reactant and for ordinary by-products.", "net": {"reaction": "Ni(dmap)2(g) + Si2H6(g) → Ni(s) + 2 SiH3OCH(CH2N(CH3)2)(CH3)(g)", "electronic energy, and free energy at 200, 300 and 400 °C with each gas at 1 bar, in eV": {"rev-vdW-DF2": [-2.27, -2.43, -2.47, -2.51], "r²SCAN+rVV10": [-2.22, -2.38, -2.42, -2.46], "optB88-vdW": [-2.22, -2.38, -2.42, -2.46], "RPBE": [-2.18, -2.34, -2.38, -2.42]}, "agreement": "The functionals agree on the sign at 300 °C, where they differ by up to 0.09 eV, or 4% of its mean size.", "by_other_methods": {"about": "Enthalpy at 298 K, partly from measurement. The gases and the solid's free atoms are in each method, in Gaussians, with rev-vdW-DF2's vibrations. The atoms condense by their elements' measured enthalpies of sublimation (CRC Handbook, 2000), and a compound forms from its elements in rev-vdW-DF2. It has no spin–orbit coupling, whose lowering of a heavy atom would put deposition further downhill. No rate or simulation uses it. Against the tabulated enthalpies of 12 reductions of gaseous halides and oxides by H₂, the mean absolute error was 0.46 eV (20% of the mean size) in ωB97M-V, 0.55 (23%) in ωB97M(2) and 0.35 (15%) in CCSD(T). So ωB97M-V missed our pass mark (0.5 eV and 15%). On the 26 reactions by which the slabs' methods were checked, the mean absolute error was 0.72 eV (21% of the mean size) in ωB97M-V, 0.85 (25%) in ωB97M(2) and 0.32 (9.4%) in CCSD(T). On the 3 that burn ligands, the mean absolute error was 1.68 eV (2.7% of the mean size) in ωB97M-V, 1.68 (2.7%) in ωB97M(2) and 0.32 (2.1%) in CCSD(T) (on the 1 that gave a value). No scored case had Rh or Ir. The double hybrid ωB97M(2) can break down on Ni and Co complexes: it gives 4.0 eV for Ni(CO)4 → Ni + 4 CO, over twice CCSD(T)'s 1.9. No scored case had Co.", "enthalpy_at_25_°C_eV": {"CCSD(T)": -1.8, "ωB97M-V": -2.61, "ωB97M(2)": -1.6}}}, "doses": [{"dose": "Ni(dmap)2", "sum": "Ni(dmap)2(g) + 6 CHC* + 2 Si* → Ni(s) + 2 SiH3OCH(CH2N(CH3)2)(CH3)(g) + 6 C2*", "steps": [{"step": "Ni(dmap)2(g) → Ni(dmap)2*", "rev-vdW-DF2": [-2.28, 0.0, 3.7, 3.7, 3.6], "r²SCAN+rVV10": [-2.98, 0.0, 3.7, 3.7, 3.6], "optB88-vdW": [-2.53, 0.0, 3.7, 3.7, 3.6], "RPBE": [0.22, 0.22, -3.9, -3.4, -3.0]}, {"step": "Ni(dmap)2* → Ni(dmap)* + dmap*", "note": "Its top is the highest of several saddles.", "rev-vdW-DF2": [-0.45, 0.83, 4.1, 5.7, 6.8], "r²SCAN+rVV10": [-0.58, 0.71, 5.4, 6.7, 7.7], "optB88-vdW": [-0.4, 0.82, 4.2, 5.8, 6.8], "RPBE": [-0.57, 0.77, 4.7, 6.2, 7.2], "bonds_at_the_saddle": "Ni–N 2.22 Å", "log10_prefactor": 13.0}, {"step": "Ni(dmap)* → Ni* + dmap*", "note": "Its lowest proposed path had no saddle. Any further barrier is the height of a pose on that path over the lowest one.", "rev-vdW-DF2": [0.31, 6.1, 7.0, 7.7], "r²SCAN+rVV10": [0.21, 0.36, 8.0, 8.6, 9.0], "optB88-vdW": [0.31, 0.56, 5.9, 6.9, 7.6], "RPBE": [0.78, 1.17, -0.6, 1.5, 3.0], "log10_prefactor": 11.8}, {"step": "CHC* → C2* + H*", "times": "6", "rev-vdW-DF2": [0.51, 1.3, 1.0, 3.1, 4.7], "r²SCAN+rVV10": [0.42, 1.28, 1.2, 3.3, 4.8], "optB88-vdW": [0.53, 1.35, 0.4, 2.6, 4.2], "RPBE": [0.57, 1.35, 0.4, 2.7, 4.3], "bonds_at_the_saddle": "C–H 1.46 Å", "log10_prefactor": 14.5}, {"step": "Si* + H* → SiH*", "times": "2", "rev-vdW-DF2": [0.17, 0.76, 5.3, 6.7, 7.7], "r²SCAN+rVV10": [0.13, 0.72, 5.7, 7.0, 8.0], "optB88-vdW": [0.14, 0.73, 5.6, 7.0, 7.9], "RPBE": [0.06, 0.68, 6.1, 7.4, 8.3], "bonds_at_the_saddle": "Si–H 1.54 Å", "log10_prefactor": 13.4}, {"step": "SiH* + H* → SiH2*", "times": "2", "rev-vdW-DF2": [0.33, 0.33, 9.6, 10.3, 10.9], "r²SCAN+rVV10": [0.24, 0.28, 10.5, 11.1, 11.5], "optB88-vdW": [0.32, 0.34, 9.7, 10.4, 10.9], "RPBE": [0.28, 0.3, 10.1, 10.7, 11.2], "bonds_at_the_saddle": "Si–H 2.00 Å", "log10_prefactor": 13.3}, {"step": "SiH2* + H* → SiH3*", "times": "2", "rev-vdW-DF2": [0.29, 0.32, 9.8, 10.5, 10.9], "r²SCAN+rVV10": [0.22, 0.27, 10.6, 11.1, 11.5], "optB88-vdW": [0.28, 0.32, 10.0, 10.6, 11.0], "RPBE": [0.25, 0.29, 10.2, 10.8, 11.2], "bonds_at_the_saddle": "Si–H 1.99 Å", "log10_prefactor": 13.2}, {"step": "dmap* + SiH3* → SiH3OCH(CH2N(CH3)2)(CH3)*", "times": "2", "note": "Its top isn't a converged saddle, but is held where a learned potential's was. In DFT further bonds parted beyond its top.", "rev-vdW-DF2": [1.61, 1.8, -5.0, -1.5, 0.9], "r²SCAN+rVV10": [2.23, 2.38, -11.2, -6.7, -3.5], "optB88-vdW": [1.39, 1.56, -2.4, 0.6, 2.7], "RPBE": [0.63, 7.4, 8.7, 9.6], "log10_prefactor": 14.3}, {"step": "SiH3OCH(CH2N(CH3)2)(CH3)* → SiH3OCH(CH2N(CH3)2)(CH3)(g)", "times": "2", "rev-vdW-DF2": [0.79, 0.79, 8.3, 9.8, 10.7], "r²SCAN+rVV10": [0.89, 0.89, 7.3, 8.9, 10.0], "optB88-vdW": [0.93, 0.93, 6.8, 8.5, 9.7], "RPBE": [-0.28, 0.0, 13.0, 13.1, 13.1], "log10_prefactor": 16.7}, {"step": "Ni* → Ni(s)", "reaction_energy_eV": {"rev-vdW-DF2": -1.17, "r²SCAN+rVV10": -1.26, "optB88-vdW": -1.11, "RPBE": -1.05}}]}, {"dose": "Si2H6", "sum": "Si2H6(g) + 6 C2* → 6 CHC* + 2 Si*", "steps": [{"step": "Si2H6(g) → SiH2* + SiH* + 3 H*", "note": "No minimum was found for Si2H6*, whose pieces stand for it.", "rev-vdW-DF2": [-4.38, 0.0, 5.0, 5.0, 4.9], "r²SCAN+rVV10": [-4.53, 0.0, 5.0, 5.0, 4.9], "optB88-vdW": [-4.01, 0.0, 5.0, 5.0, 4.9], "RPBE": [-2.87, 0.0, 5.0, 5.0, 4.9]}, {"step": "SiH2* → SiH* + H*", "rev-vdW-DF2": [-0.33, 0.0, 13.0, 13.1, 13.1], "r²SCAN+rVV10": [-0.24, 0.04, 13.0, 13.1, 13.1], "optB88-vdW": [-0.32, 0.02, 13.0, 13.1, 13.1], "RPBE": [-0.28, 0.02, 13.0, 13.1, 13.1], "bonds_at_the_saddle": "Si–H 2.00 Å", "log10_prefactor": 13.1}, {"step": "SiH* → Si* + H*", "times": "2", "rev-vdW-DF2": [-0.17, 0.58, 7.3, 8.3, 9.0], "r²SCAN+rVV10": [-0.13, 0.59, 7.2, 8.2, 9.0], "optB88-vdW": [-0.14, 0.59, 7.2, 8.3, 9.0], "RPBE": [-0.06, 0.62, 6.9, 8.0, 8.7], "bonds_at_the_saddle": "Si–H 1.54 Å", "log10_prefactor": 13.4}, {"step": "C2* + H* → CHC*", "times": "6", "rev-vdW-DF2": [-0.51, 0.79, 5.5, 6.9, 7.9], "r²SCAN+rVV10": [-0.42, 0.86, 4.7, 6.3, 7.4], "optB88-vdW": [-0.53, 0.82, 5.1, 6.6, 7.6], "RPBE": [-0.57, 0.78, 5.6, 7.0, 7.9], "bonds_at_the_saddle": "C–H 1.46 Å", "log10_prefactor": 13.8}]}]}, "competing_reactions": {"fastest_steps_of_each_reactant_and_ligand": {"Ni(dmap)2*": [{"step": "Ni(dmap)2* → Ni(CH3N(CH3)CH2C(CH3)O)(dmap)* + H*", "rev-vdW-DF2": [-0.42, 0.79, 7.4, 8.6, 9.5], "r²SCAN+rVV10": [-0.34, 1.04, 4.7, 6.4, 7.7], "optB88-vdW": [-0.31, 0.86, 6.6, 8.0, 9.0], "RPBE": [0.09, 0.63, 9.1, 10.0, 10.7], "bonds_at_the_saddle": "C–H 1.68 Å", "log10_prefactor": 15.6}, {"step": "Ni(dmap)2* → Ni(CH3N(CH2)CH2CH(CH3)O)(dmap)* + H*", "rev-vdW-DF2": [-0.37, 0.81, 5.6, 6.8, 7.7], "r²SCAN+rVV10": [-0.42, 0.89, 4.8, 6.2, 7.2], "optB88-vdW": [-0.21, 0.92, 4.5, 5.9, 6.9], "RPBE": [0.2, 1.14, 2.1, 4.0, 5.3], "bonds_at_the_saddle": "C–H 1.53 Å", "log10_prefactor": 14.0}, {"step": "Ni(dmap)2* + H* → Ni(dmap)* + Hdmap*", "note": "Its top is the highest of several saddles.", "rev-vdW-DF2": [0.39, 0.95, 4.1, 5.8, 7.0], "r²SCAN+rVV10": [0.66, 1.14, 2.0, 4.1, 5.5], "optB88-vdW": [0.41, 0.99, 3.7, 5.4, 6.7], "RPBE": [-0.14, 1.03, 3.2, 5.0, 6.3], "bonds_at_the_saddle": "Ni–O 1.96 Å, O–H 1.44 Å", "log10_prefactor": 14.1}, {"step": "Ni(dmap)2* → Ni(dmap)2(g)", "rev-vdW-DF2": [2.28, 2.28, -6.0, -1.9, 1.1], "r²SCAN+rVV10": [2.98, 2.98, -13.4, -7.9, -4.1], "optB88-vdW": [2.53, 2.53, -8.7, -4.0, -0.8], "RPBE": [-0.22, 0.0, 13.0, 13.1, 13.1], "log10_prefactor": 18.2}], "dmap*": [{"step": "dmap* → CH3N(CH3)CH2C(CH3)O* + H*", "rev-vdW-DF2": [0.16, 0.87, 5.5, 6.9, 7.9], "r²SCAN+rVV10": [0.29, 1.0, 4.2, 5.8, 7.0], "optB88-vdW": [0.25, 0.97, 4.5, 6.1, 7.2], "RPBE": [0.39, 1.01, 4.1, 5.7, 6.8], "bonds_at_the_saddle": "C–H 1.50 Å", "log10_prefactor": 14.6}, {"step": "dmap* → CH3N(CH2)CH2CH(CH3)O* + H*", "rev-vdW-DF2": [0.04, 0.88, 5.1, 6.4, 7.4], "r²SCAN+rVV10": [0.11, 0.9, 4.9, 6.3, 7.3], "optB88-vdW": [0.13, 0.99, 3.9, 5.5, 6.6], "RPBE": [0.28, 1.08, 2.9, 4.6, 5.9], "bonds_at_the_saddle": "C–H 1.53 Å", "log10_prefactor": 14.2}]}, "the_precursor_alone": {"about": "One dose and purge of the precursor on the clean face at 400 °C, in rev-vdW-DF2's simulation.", "gases_given_off_less_taken_up_per_nm2": {"CH3N(CH3)CH2C(CH3)O(g)": 92, "H2(g)": 63, "Ni(dmap)2(g)": -48, "HCN(g)": 3.1, "CO(g)": 2.8, "CO2(g)": 0.14, "C2H2(g)": 0.03}, "left_on_each_nm2": {"C2*": 4.7, "C*": 0.093}, "one_of_its_routes": "Ni(dmap)2(g) → Ni(s) + 2 CH3N(CH3)CH2C(CH3)O(g) + H2(g)", "steps": [{"step": "Ni(dmap)2(g) → Ni(dmap)2*", "values": "as above"}, {"step": "Ni(dmap)2* → Ni(CH3N(CH3)CH2C(CH3)O)(dmap)* + H*", "values": "as above"}, {"step": "Ni(CH3N(CH3)CH2C(CH3)O)(dmap)* → Ni(dmap)* + CH3N(CH3)CH2C(CH3)O*", "note": "Its lowest proposed path had no saddle. Any further barrier is the height of a pose on that path over the lowest one.", "rev-vdW-DF2": [0.13, 0.61, 7.5, 8.7, 9.6], "r²SCAN+rVV10": [0.05, 0.53, 8.3, 9.4, 10.2], "optB88-vdW": [0.16, 0.57, 7.9, 9.0, 9.9], "RPBE": [-0.26, 0.49, 8.8, 9.8, 10.5], "log10_prefactor": 14.1}, {"step": "Ni(dmap)* → Ni(CH3N(CH3)CH2C(CH3)O)* + H*", "rev-vdW-DF2": [0.11, 0.9, 5.8, 7.2, 8.2], "r²SCAN+rVV10": [0.34, 1.04, 4.4, 6.0, 7.2], "optB88-vdW": [0.17, 0.95, 5.3, 6.8, 7.8], "RPBE": [0.05, 0.99, 4.9, 6.4, 7.5], "bonds_at_the_saddle": "C–H 1.62 Å", "log10_prefactor": 15.1}, {"step": "Ni(CH3N(CH3)CH2C(CH3)O)* → Ni* + CH3N(CH3)CH2C(CH3)O*", "rev-vdW-DF2": [0.37, 0.68, 3.7, 4.9, 5.8], "r²SCAN+rVV10": [0.16, 0.35, 7.2, 7.8, 8.2], "optB88-vdW": [0.4, 0.71, 3.4, 4.7, 5.6], "RPBE": [1.12, 1.53, -5.4, -2.6, -0.6], "bonds_at_the_saddle": "Ni–O 2.56 Å", "log10_prefactor": 10.9}, {"step": "CH3N(CH3)CH2C(CH3)O* → CH3N(CH3)CH2C(CH3)O(g)", "times": "2", "rev-vdW-DF2": [1.6, 1.6, 3.7, 6.5, 8.5], "r²SCAN+rVV10": [2.11, 2.11, -1.7, 2.1, 4.8], "optB88-vdW": [1.68, 1.68, 2.9, 5.9, 7.9], "RPBE": [-0.38, 0.0, 13.0, 13.1, 13.1], "log10_prefactor": 20.6}, {"step": "2 H* → H2*, with no saddle by assumption", "note": "Many starts of H2* fell apart as they relaxed on the learned potential PET-MAD, so the simulation lets it split and rejoin with no saddle, beside any path that has one. DFT didn't test that.", "reaction_energy_eV": {"rev-vdW-DF2": 0.82, "r²SCAN+rVV10": 0.85, "optB88-vdW": 0.79, "RPBE": 0.76}}, {"step": "H2* → H2(g)", "rev-vdW-DF2": [0.26, 0.26, 11.8, 12.2, 12.4], "r²SCAN+rVV10": [0.35, 0.35, 10.9, 11.4, 11.7], "optB88-vdW": [0.2, 0.2, 12.5, 12.7, 12.9], "RPBE": [0.0, 0.0, 13.0, 13.1, 13.1], "log10_prefactor": 14.4}, {"step": "Ni* → Ni(s)", "values": "as above"}]}, "by_thermodynamics": {"about": "Each reactant's most favourable overall reaction by itself or with the film, whatever its rate, among the calculated solids and this network's gases, by rev-vdW-DF2's free energy at 300 °C.", "Ni(dmap)2": {"reaction": "Ni(dmap)2(g) → Ni(s) + 3 C(s) + CO2(g) + N2(g) + 6 CH4(g)", "electronic energy, and free energy at 200, 300 and 400 °C with each gas at 1 bar, in eV": {"rev-vdW-DF2": [-3.19, -8.85, -9.89, -10.92], "r²SCAN+rVV10": [-3.03, -8.68, -9.73, -10.75], "optB88-vdW": [-3.25, -8.9, -9.94, -10.97], "RPBE": [-5.11, -10.76, -11.8, -12.83]}, "agreement": "The functionals agree on the sign at 300 °C, where they differ by up to 2.07 eV, or 20% of its mean size."}, "Si2H6": {"reaction": "6 Ni(s) + Si2H6(g) → 2 Ni3Si(s) + 3 H2(g)", "electronic energy, and free energy at 200, 300 and 400 °C with each gas at 1 bar, in eV": {"rev-vdW-DF2": [-4.14, -5.17, -5.36, -5.56], "r²SCAN+rVV10": [-4.04, -5.07, -5.26, -5.46], "optB88-vdW": [-3.61, -4.63, -4.82, -5.02], "RPBE": [-3.56, -4.58, -4.77, -4.97]}, "agreement": "The functionals agree on the sign at 300 °C, where they differ by up to 0.59 eV, or 12% of its mean size."}}, "decomposition_in_the_gas": {"method": "Single points in Gaussian bases in our DFT code, on PBE0-D3(BJ) structures, for the single steps that a search with the learned potential OrbMol-v2 found likeliest. Saddles have transition-state theory's rates, and bonds that break without one a ceiling, from rejoining at every collision. The rates are for 10 Pa of the vapour in 100 Pa of N2, and are forward ones alone, so less is lost where the products rejoin. Surfaces, chains and routes of several steps aren't counted, and can be far faster. Against 5 measured rates of silanes' and aluminium alkyls' eliminations at high pressure, the rates were off by a mean factor of 18.1 in ωB97M-V, 19.8 in PBE0-D3(BJ) and 86.0 in r²SCAN-D4. As free-energy barriers, in ωB97M-V, 8 differences between them of over 0.2 eV (0.68 on average) were 29% off, and 100% had the right sign. So ωB97M-V missed our pass mark (tenfold, with differences under 50% off and 85% right in sign). No transition metal's rate was checked, nor the slowing at low pressure. These rates aren't in the simulation.", "Ni(dmap)2": {"fastest_at_400_°C": "Ni(dmap)2 → NiH(dmap) + CH3N(CH3)CH2C(CH3)O", "doubts": ["Some of these results are doubtful; see the notes after them."], "log10 of the calculated channels' forward rate per second at 200, 300 and 400 °C": {"ωB97M-V": [-4.7, -1.4, 0.9], "PBE0-D3(BJ)": [-3.3, -0.3, 1.9], "r²SCAN-D4": [-3.3, 0.2, 2.5], "ωB97M(2)": [-8.7, -3.2, 0.1], "CCSD(T)": [-6.8, -1.6, 0.8]}, "notes_on_the_results": {"doubts": ["The total lacks Ni(dmap)2 → Ni(dmap)(CH3) + CH3N(CH3)CH2CHO, which has no rate but may be faster.", "The fastest channel, Ni(dmap)2 → NiH(dmap) + CH3N(CH3)CH2C(CH3)O, needs a change of spin, so its real rate may be lower by many powers of ten.", "ωB97M-V's energy of Ni(dmap)2 → NiH(dmap) + CH3N(CH3)CH2C(CH3)O is 44 kJ/mol below CCSD(T)'s 293 (both electronic), so the main value is unsure.", "The energy of Ni(dmap)2 → NiH(dmap) + CH3N(CH3)CH2C(CH3)O by ωB97M(2) lies 49 kJ/mol outside the other functionals' 243 to 262 (all electronic). Either side may be wrong."]}}, "Si2H6": {"fastest_at_400_°C": "Si2H6 → SiH4 + SiH2", "doubts": ["Some of these results are doubtful; see the notes after them."], "log10 of the calculated channels' forward rate per second at 200, 300 and 400 °C": {"ωB97M-V": [-7.6, -3.8, -1.2], "PBE0-D3(BJ)": [-9.8, -5.4, -2.5], "r²SCAN-D4": [-9.9, -5.5, -2.6], "ωB97M(2)": [-8.0, -4.1, -1.5], "CCSD(T)": [-8.0, -4.1, -1.5]}, "notes_on_the_results": {"doubts": ["This molecule is one of the check's. At 327 °C and high pressure, ωB97M-V's rate for single molecules is 25 times too fast."]}}}}, "simulated_growth": {"about": "Simulated every 25 °C. Growth is the metal's atoms a nm² in the last cycle, and counts from 0.15. It's unlimited, as in chemical vapour deposition, if it's over 30 or if a dose of the precursor by itself still deposits over a quarter as much after 200 to 1,900 s of it, on the shared steps, which lack any traps or routes that this cycle's add. That deposit may then still be changing, by tenfold or more. What one reactant deposits otherwise is named at about that share, and etching is a net loss of the metal. Such rates assume an endless supply of gas. Self-limited growth needn't be saturated, since the cycle may clear the residues that stop a reactant by itself. A window is where growth is self-limited, the metal's share of the deposit is within 9 at.% of the film's, the precursor doesn't go on depositing with its residues, and no foreign solid is named. One is named only if it's favoured at the end of every dose (in unlimited growth, of the precursor's), among the elements and the incomplete set of compounds, nearly all binary, that were calculated. The face also has to hold over one atom a nm² of each of its foreign elements, even if only in whole ligands, so a solid may be favoured within a window too. Of several, the one that gains most for each of its atoms is named, though another may be more stable. All four functionals put every checked deposition from a halide, a carbonyl or RuO4 too far uphill, by about half of its enthalpy's mean size, so a lack of growth, or etching, may be false even where they agree.", "doubt": "With no Hubbard U, rev-vdW-DF2 forms NiO from its elements with a static energy of -1.50 eV, 40% less in size than r²SCAN+rVV10's -2.51, so it may miss an oxide. The precursor's carbon has no sink in the model's main runs, so any that stays shuts the face, and limits the growth by assumption. A lack of deposition by the precursor alone, or a window's upper end, is therefore no sign that it's stable. In the other limit, if its carbon can also become graphite with no barrier, which may be too easy, the precursor alone first goes on depositing at 150 °C in rev-vdW-DF2. Only bare C atoms and chains become graphite, so any other fragments can jam the face, and delay that by over 100 K.", "rev-vdW-DF2": {"outcomes": {"50 to 150 °C": "no growth of Ni, with solid SiO2 favoured", "175 °C": "no growth of Ni, with solid SiO2 favoured; the precursor by itself deposits more if its residues can form Ni3C (which is unstable to its elements at 300 °C, and so stands for an impure film)", "200 to 400 °C": "no growth of Ni, with solid SiC favoured; the precursor by itself deposits more if its residues can form Ni3C (which is unstable to its elements at 300 °C, and so stands for an impure film)", "425 to 650 °C": "unlimited growth, with solid SiC favoured; the precursor by itself deposits more if its residues can form Ni3C (which is unstable to its elements at 300 °C, and so stands for an impure film)"}, "°C": [100, 150, 200, 250, 300, 350, 400], "Ni in a cycle": [0, 0, 0.062, 0.0084, 0.02, 0.05, 0.12], "Ni from the precursor alone, with no sink for its carbon": [0, 0, 0, 0.0098, 0.024, 0.048, 0.12], "the same if its residues can form solids": [0, 0, 0.37, 0.51, 0.67, 0.75, 0.88], "Ni from the precursor alone, if its residues can form solids, and its carbon graphite, with no barrier": [0, 0.19, 0.34, 0.46, 0.6, 0.7, 0.84], "still_changing_in_the_last_cycle": "200 to 250 °C", "earlier_cycles_that_did_grow_where_the_last_doesn't,_if_ten_or_more": {"225 °C": 42, "250 °C": 40, "275 °C": 26, "300 °C": 13}, "C left in broken ligands by its first dose": [11, 11, 11, 9.6, 7.8, 8.6, 9.5], "at_400_°C_where_the_cycles_give_no_growth": {"left_on_each_nm2": {"Si*": 15, "C2*": 4.7, "C*": 0.093}, "most_limiting_step": "Ni(dmap)2* → Ni(CH3N(CH3)CH2C(CH3)O)(dmap)* + H*, in the dose and purge of Ni(dmap)2. Its barrier on the bare face is 0.79 eV. Made ten times faster both ways, it raises the growth a few cycles later from 0.12 to 2.1, the most of 10 tried that pile up no residue. Over the last 20 of 200 more cycles the mean growth is 2.1 with that haste, and 0.12 without."}}, "r²SCAN+rVV10": {"outcomes": {"50 to 125 °C": "no growth of Ni, with solid SiO2 favoured", "150 °C": "no growth of Ni, with solid Si3N4 favoured", "175 to 650 °C": "no growth of Ni, with solid SiC favoured"}, "°C": [100, 150, 200, 250, 300, 350, 400], "Ni in a cycle": [0, 0, 0, 0, 0, 0, 0], "Ni from the precursor alone, with no sink for its carbon": [0, 0, 0, 0, 0, 0, 0], "Ni from the precursor alone, if its residues can form solids, and its carbon graphite, with no barrier": [0.021, 0.028, 1.9, 11, 120, 1100, 7400], "C left in broken ligands by its first dose": [11, 12, 11, 9.3, 9.0, 9.1, 9.5], "at_400_°C_where_the_cycles_give_no_growth": {"left_on_each_nm2": {"Si*": 19, "C2*": 4.7, "C*": 0.059}, "most_limiting_step": "C2H2* → C2H2(g), in the dose and purge of Ni(dmap)2. Its barrier on the bare face is 2.99 eV. Made ten times faster both ways, it raises the growth a few cycles later from 0.00062 to 0.02, the most of 25 tried that pile up no residue. Over the last 20 of 200 more cycles the mean growth is 0.022 with that haste, and 0.00056 without."}}, "optB88-vdW": {"outcomes": {"50 to 150 °C": "no growth of Ni, with solid SiO2 favoured", "175 °C": "no growth of Ni, with solid SiO2 favoured; the precursor by itself deposits more if its residues can form Ni3C (which is unstable to its elements at 300 °C, and so stands for an impure film)", "200 °C": "self-limited growth, with solid SiC favoured; the precursor by itself deposits more if its residues can form Ni3C (which is unstable to its elements at 300 °C, and so stands for an impure film)", "225 to 325 °C": "unlimited growth, with solid SiC favoured; the precursor by itself deposits more if its residues can form Ni3C (which is unstable to its elements at 300 °C, and so stands for an impure film)", "350 to 650 °C": "unlimited growth, with solid SiC favoured"}, "°C": [100, 150, 200, 250, 300, 350, 400], "Ni in a cycle": [0, 0, 0.18, 0.21, 0.36, 3.5, 12], "Ni from the precursor alone, with no sink for its carbon": [0.024, 0, 0.021, 0.27, 0.66, 3.6, 12], "the same if its residues can form solids": [0.024, 0, 0.84, 2.0, 3.5, 4.1, 4.4], "Ni from the precursor alone, if its residues can form solids, and its carbon graphite, with no barrier": [0.024, 0.25, 0.8, 1.8, 2.9, 3.6, 4.0], "still_changing_in_the_last_cycle": "100, 175 and 225 °C", "C left in broken ligands by its first dose": [11, 11, 11, 10, 7.4, 8.9, 9.4], "at_175_°C_where_the_cycles_give_no_growth": {"left_on_each_nm2": {"Si*": 14, "CH3N(C)CHC*": 1.7, "O*": 1.6, "CHC*": 1.5}, "most_limiting_step": "Ni(dmap)2* → Ni(CH3N(CH3)CH2C(CH3)O)(dmap)* + H*, in the dose and purge of Ni(dmap)2. Its barrier on the bare face is 0.86 eV. Made ten times faster both ways, it raises the growth a few cycles later from 0.03 to 0.27, the most of 14 tried that pile up no residue. Over the last 20 of 200 more cycles the mean growth is 0.18 with that haste, and 0.048 without."}}, "RPBE": {"outcomes": {"50 to 150 °C": "no growth of Ni, with solid Ni2Si favoured", "175 °C": "no growth of Ni, with solid NiSi favoured", "200 °C": "no growth of Ni, with solid Ni2Si favoured", "225 °C": "no growth of Ni, with solid NiSi favoured", "250 °C": "no growth of Ni, with solid Ni3Si2 favoured", "275 °C": "no growth of Ni, with solid Ni2Si favoured", "300 °C": "no growth of Ni, with solid NiSi favoured", "325 °C": "no growth of Ni, with solid Ni3Si2 favoured", "350 °C": "no growth of Ni, with solid NiSi favoured", "375 °C": "no growth of Ni, with solid Ni3Si2 favoured", "400 °C": "no growth of Ni, with solid NiSi favoured", "425 °C": "no growth of Ni, with solid Ni3Si2 favoured", "450 to 475 °C": "no growth of Ni, with solid NiSi favoured", "500 °C": "no growth of Ni, with solid Ni3Si2 favoured", "525 °C": "no growth of Ni, with solid NiSi favoured", "550 °C": "no growth of Ni, with solid Ni3Si2 favoured", "575 °C": "no growth of Ni, with solid NiSi favoured", "600 °C": "no growth of Ni, with solid Ni3Si2 favoured", "625 to 650 °C": "no growth of Ni, with solid NiSi favoured"}, "°C": [100, 150, 200, 250, 300, 350, 400], "Ni in a cycle": [0, 0, 0, 0, 0, 0, 0], "Ni from the precursor alone, with no sink for its carbon": [0, 0, 0, 0, 0, 0, 0], "Ni from the precursor alone, if its residues can form solids, and its carbon graphite, with no barrier": [0, 0, 0, 0, 0, 0, 0], "C left in broken ligands by its first dose": [0, 0, 0, 0, 0, 0, 0], "at_400_°C_where_the_cycles_give_no_growth": {"left_on_each_nm2": {"Si*": 14}, "most_limiting_step": "Ni(dmap)2* → Ni(CH3N(CH3)CH2C(CH3)O)(dmap)* + H*, in the dose and purge of Ni(dmap)2. Its barrier on the bare face is 0.63 eV. Made ten times faster both ways, it raises the growth a few cycles later from 0.0001 to 0.00099, the most of 10 tried that pile up no residue. Over the last 20 of 200 more cycles the mean growth is 0.00099 with that haste, and 0.0001 without."}}, "rev-vdW-DF2, if every adsorbate crowds every other": {"50 to 150 °C": "no growth of Ni, with solid SiO2 favoured", "175 °C": "no growth of Ni, with solid C favoured", "200 to 250 °C": "no growth of Ni, with solid C favoured; the precursor by itself deposits more if its residues can form Ni3C (which is unstable to its elements at 300 °C, and so stands for an impure film)", "275 to 650 °C": "no growth of Ni, with solid Ni2Si favoured; the precursor by itself deposits more if its residues can form Ni3C (which is unstable to its elements at 300 °C, and so stands for an impure film)"}}, "one_simulated_cycle": {"about": "Cycle 100 of rev-vdW-DF2's simulation at 400 °C, on each nm². Only the largest amounts are given.", "doses": [{"dose": "Ni(dmap)2", "gases_given_off_less_taken_up": {"CH3N(CH3)CH2C(CH3)O(g)": 0.24, "H2(g)": 0.13, "Ni(dmap)2(g)": -0.12}, "left_after_its_purge": {"Si*": 15, "C2*": 4.7, "C*": 0.093}}, {"dose": "Si2H6", "gases_given_off_less_taken_up": {"H2(g)": 0.0086}, "left_after_its_purge": {"Si*": 15, "C2*": 4.7, "C*": 0.093}}]}, "simulated_window_up_to_400_°C": {"rev-vdW-DF2": "none", "r²SCAN+rVV10": "none", "optB88-vdW": "none", "RPBE": "none", "agreement": "No functional has one.", "rev-vdW-DF2, if every adsorbate crowds every other": "none", "self-limited growth, without the window's other conditions": {"rev-vdW-DF2": "none", "r²SCAN+rVV10": "none", "optB88-vdW": "200 °C", "RPBE": "none"}}}